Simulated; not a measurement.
{"step": "Al(C2H5)(acac)* → Al(acac)* + C2H5*", "abbreviations": {"acac": "acetylacetonate, C5H7O2"}, "face": "RhAl(110)", "about": "Part of a network of reactions for the thermal atomic layer deposition of RhAl on itself. The slab was cut from the crystal at rev-vdW-DF2's lattice (a = 2.990 Å), and is 6.4 Å thick, with its lowest 50% of atoms held and Al and Rh outermost. In rev-vdW-DF2 it had the lowest surface energy of 8 endings of 5 low-index faces that aren't polar, each in its smallest cell, at chemical potentials midway between those of the film's equilibria with its two neighbouring solids. In rev-vdW-DF2's tests of this slab with Cl, CO and an adatom, a finer k-mesh than the energies' moved an energy of adsorption by up to 0.04 eV (2.3%), a wider cell (where the site was the same) by 0.009 eV (0.5%), and more held layers by 0.06 eV (3.7%), where the percentages are of those energies' mean size.", "method": "Plane-wave PAW DFT in our DFT code. rev-vdW-DF2 made the structures and vibrations, from starts that learned potentials proposed, and r²SCAN+rVV10, optB88-vdW and RPBE are single points on those structures. optB88-vdW is close kin to rev-vdW-DF2, so their agreement shows little, and RPBE has no dispersion, so it binds large fragments too weakly. A star marks what is adsorbed. Each fragment is alone in its cell on a clean face, where a film that grows is crowded and rough. Energies are electronic, with no zero-point energy unless they say so. The slab is Al56Rh56, with its lowest 56 atoms held, in a cell of 1.77 nm² by 25 Å, with a dipole correction. Its k-mesh is 2×2 shifted for structures and 2×2 shifted for energies, which are extrapolated from a Gaussian smearing of 0.2 eV. Each energy had a search for lower electronic states. rev-vdW-DF2's also tested for a magnet, and the other methods have spin only where it found one. Wavenumbers are with the slab held still, so by the reduced mass the stretch of a bond to one of its atoms is too low, by up to about half where that atom is much the lighter. Reactants and products are each at their lowest found, and apart, from runs that aren't among those timed here. Atoms count as bonded within 1.22 times the sum of their covalent radii plus 0.1 Å, and hollows of different stacking aren't told apart.", "search": "The learned potential PET-MAD began 18 scans and 40 guesses with the bonds half made, and refined the lowest, which it also tried at 24 other places. Another learned potential climbed from 32 copies of the lowest tops. DFT tried 1 of the lowest paths, and a lower one may exist. Moves between sites and conformers are taken to be faster than the step. One calculator jumped between all these structures, which is the likely cause of any warning on its trajectory's energy.", "known_errors": ["Against 15 barriers of small molecules on Ru, Rh, Ir and NiAl, derived from measurements (three are those of functionals that match molecular beams, one of them RPBE), the mean absolute error was 0.41 eV (46% of the mean size) in rev-vdW-DF2, 0.50 (55%) in r²SCAN+rVV10, 0.35 (39%) in optB88-vdW and 0.16 (18%) in RPBE. On average rev-vdW-DF2 put the 7 from the gas 0.56 eV (77%) too low, the 5 splittings on the surface 0.29 eV (31%) too low and the 3 recombinations 0.28 eV (22%) too high. In rev-vdW-DF2, 29 differences between them of over 0.2 eV (0.87 on average) were 58% off, and 86% had the right sign. So rev-vdW-DF2 missed our pass mark (0.2 eV and 25%, with differences under 50% off and 85% right in sign). RPBE met it. Trends between faces are barely tested. No measured case had a halogen, a precursor or a large ligand, or was on Mo or a silicide.", "In all 26 whole reactions that were checked against tabulated enthalpies (of metal halides, carbonyls and RuO₄), all four methods put the way from the gaseous precursor to the film too far uphill, by a mean 1.6 to 1.9 eV a molecule (47% to 57% of the mean size). Their spread doesn't show this error, and how it's shared among the steps is unknown.", "A random 162 steps were searched again on PET-MAD alone, about three times as hard and from another seed. In rev-vdW-DF2 its top was over 0.1 eV lower (about 14% of a typical barrier) in 24, and that much higher in 11. Only 10 of the lower ones were converged saddles that lead to the products, and those were at most 0.5 eV lower.", "As a test of the program alone, VASP made r²SCAN+rVV10 single points on the same structures for 1099 steps of smaller fragments without spin. Its barriers differed from our DFT code's by a mean 0.004 eV (0.6% of their mean size), and by at most 0.03."], "outcome": "The top is a saddle that was converged on DFT's forces, with a negative curvature along its mode. DFT relaxations from its two sides gave the structures before and after it. Those could stop at 0.05 eV/Å, so either may be a shelf and no true minimum.", "top_above_the_reactants_eV": {"r²SCAN+rVV10": 0.91, "optB88-vdW": 0.83, "RPBE": -0.06}, "reaction_energy_eV": {"rev-vdW-DF2": 0.31, "r²SCAN+rVV10": 0.38, "optB88-vdW": 0.3, "RPBE": -0.64, "range": "1.02 eV, 250% of their mean size (0.08 eV without RPBE)", "signs": "differ, but only by RPBE's"}, "rates": {"about": "By transition-state theory, at kT/h over the highest in free energy of the top and the two sides, with no tunnelling, diffusion or count of equivalent paths. Where two fragments meet, a constant is per site, and is to be multiplied by both coverages. The adsorbate's atoms vibrate harmonically on a rigid slab, with imaginary modes and those under 50 cm⁻¹ raised to that, which understates the entropy of what is loosely bound.", "°C": [200, 300, 400], "forward": {"rev-vdW-DF2_zero_point_change_to_the_top_eV": 0.02, "rev-vdW-DF2_prefactor_over_the_top_at_300_°C_per_s": "5.5e+14", "log10_rate_constant_per_s": {"rev-vdW-DF2": [5.4, 7.1, 8.3], "r²SCAN+rVV10": [4.7, 6.5, 7.8], "optB88-vdW": [5.6, 7.3, 8.4], "RPBE": [13.0, 13.1, 13.1], "range": [8.3, 6.6, 5.3], "range_without_RPBE": [0.9, 0.8, 0.6]}}, "backward": {"rev-vdW-DF2_zero_point_change_to_the_top_eV": 0.0, "rev-vdW-DF2_prefactor_over_the_top_at_300_°C_per_s": "1.0e+12", "log10_rate_constant_per_s": {"rev-vdW-DF2": [6.2, 7.3, 8.0], "r²SCAN+rVV10": [6.4, 7.4, 8.1], "optB88-vdW": [6.4, 7.4, 8.1], "RPBE": [3.8, 4.9, 5.8], "range": [2.6, 2.5, 2.3], "range_without_RPBE": [0.2, 0.1, 0.1]}}}, "in_rev-vdW-DF2": {"apart": {"Al(C2H5)(acac)*": "Al to 2 Al and 1 Rh; C to 1 Rh (×3); O to 1 Al (×2)", "Al(acac)*": "Al to 2 Al and 2 Rh", "C2H5*": "C to 1 Rh"}, "along_the_path": {"before": {"eV_against_the_top_on_the_structures_mesh": -0.47, "parting_Al1–C2_Å": 2.04, "bonded": "Al to 2 Al and 2 Rh"}, "top": {"eV_against_the_top_on_the_structures_mesh": 0.0, "parting_Al1–C2_Å": 3.24, "bonded": "Al to 1 Rh; C to 1 Rh"}, "after": {"eV_against_the_top_on_the_structures_mesh": -0.54, "parting_Al1–C2_Å": 4.55, "bonded": "Al to 2 Al and 2 Rh; C to 1 Rh"}}, "at_the_top": {"bonds_to_the_slab_Å": {"Al1–Rh(s)": [2.28], "C2–Rh(s)": [2.21]}, "own_bonds_Å": {"C2–C5": 1.53, "C9–C13": 1.49, "Al1–O14": 1.81, "C13–O14": 1.3, "C13–C15": 1.4, "C15–C17": 1.4, "C17–C18": 1.49, "Al1–O22": 1.82, "C17–O22": 1.3}, "bader_charge_e": 0.87, "bader_charges_e": {"Al1": 2.06, "C2": -0.15, "C5": 0.02, "C9": 0.02, "C13": 0.72, "O14": -1.31, "C15": -0.03, "C17": 0.72, "C18": 0.02, "O22": -1.32}, "work_function_eV": {"clean": 5.02, "with_it": 3.6}, "d_band_centre_of_the_bonded_atoms_when_clean_eV": -1.62, "largest_move_of_a_slab_atom_Å": 0.22, "wavenumbers_cm-1": "32i 8i 31 35 57 80 106 110 119 122 133 156 163 200 216 267 289 357 381 398 414 538 546 573 611 644 690 793 875 934 937 941 975 1003 1009 1016 1017 1115 1171 1195 1287 1338 1348 1351 1360 1408 1414 1414 1418 1426 1430 1434 1487 1531 2869 2908 2934 2941 2949 2951 2969 3004 3006 3059 3059 3124", "structure_Å": "Al1 0.00 0.00 2.13; C2 2.70 1.79 2.21; H3 3.12 2.79 2.38; H4 1.70 1.84 2.68; C5 3.57 0.77 2.94; H6 3.54 0.93 4.03; H7 3.29 -0.27 2.74; H8 4.63 0.87 2.64; C9 1.83 -1.67 5.42; H10 1.87 -1.43 6.49; H11 1.45 -2.69 5.28; H12 2.85 -1.65 5.00; C13 0.98 -0.71 4.66; O14 0.83 -0.99 3.40; C15 0.39 0.41 5.26; H16 0.56 0.57 6.33; C17 -0.43 1.31 4.57; C18 -1.06 2.48 5.25; H19 -0.72 3.40 4.77; H20 -0.84 2.51 6.32; H21 -2.15 2.44 5.10; O22 -0.69 1.20 3.31; Rh(s) -0.17 -0.20 -0.14; Rh(s) 2.35 1.57 0.04"}}, "notes": ["Whatever has over nine atoms other than H is in a wider cell than the rest. Each energy is taken against its own cell's clean slab.", "In RPBE the top lies below the reactants or the products, so the barrier is only the rise to the higher of those."], "run_times": ["a search for a fragment's poses with the learned potential PET-MAD (134 atoms): 975 s on 16 vCPUs (Intel Xeon).", "a search for a step's saddles with the learned potential PET-MAD (134 atoms): 1,761 s on 16 vCPUs (AMD EPYC).", "rev-vdW-DF2 search for a saddle and its ends in our DFT code, with the learned potential PET-MAD choosing the steps, 2 runs (134 atoms): 210 to 1,857 s each on 16 vCPUs (Intel Xeon).", "rev-vdW-DF2 relaxation of a slab in our DFT code (112 atoms): 67 s on 16 vCPUs (AMD EPYC).", "rev-vdW-DF2 single point on a slab in our DFT code, with a search for lower electronic states, 3 runs (112 to 134 atoms): 44 to 967 s each on 16 vCPUs (AMD EPYC, Intel Xeon).", "r²SCAN+rVV10 single point on a slab in our DFT code, with a search for lower electronic states, 2 runs (112 to 134 atoms): 207 to 290 s each on 16 vCPUs (AMD EPYC).", "optB88-vdW single point on a slab in our DFT code, with a search for lower electronic states, 2 runs (112 to 134 atoms): 58 to 60 s each on 16 vCPUs (AMD EPYC).", "RPBE single point on a slab in our DFT code, with a search for lower electronic states, 2 runs (112 to 134 atoms): 45 to 46 s each on 16 vCPUs (AMD EPYC).", "searches for saddles and their ends with a learned potential, and not DFT (134 atoms): 14 s on one shared H100.", "rev-vdW-DF2 force constants of an adsorbate by finite differences in our DFT code, 4 runs (134 atoms): 841 to 4,076 s each on 16 vCPUs (AMD EPYC, Intel Xeon)."]}